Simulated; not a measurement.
{"formula": "La8Sb4Te3", "space_group": "C2/m", "property": "Bader charges", "method": {"name": "r²SCAN+rVV10, with Bader's analysis of the density", "program": "our DFT code", "known_error": "In our tests on over 100 crystals, our DFT code's and VASP's mean charges of an element differed by 0.01 e in the median, and by about 0.3 e at most, in perchlorates, where our DFT code's match a calculation with all the electrons."}, "notes": ["Sites are numbered by element in the order of the structure's list, and are given only where an element's atoms differ by 0.05 e or more.", "A Bader charge is not an oxidation state: in a salt it's usually smaller, and in an alloy it also counts how the atoms share the space.", "Our own script averages the atoms' charges, and gives any maximum of the density on a bond between two like atoms of a non-metal or metalloid to those atoms.", "Electrons between the atoms, as in an electride, count as an atom's unless the density has a maximum there.", "The values leave out spin–orbit coupling."], "values": {"mean_charges_e": {"La": 1.41, "Sb": -1.72, "Te": -1.46}, "charges_of_unlike_sites_e": {"La1": 1.36, "La2": 1.55, "La3": 1.31, "La4": 1.4, "Sb1": -1.66, "Sb2": -1.75, "Sb3": -1.73}, "mean_basin_volumes_Å3": {"La": 28.7, "Sb": 44.8, "Te": 43.4}}, "structure": {"cell": {"a": 12.899, "b": 12.918, "c": 9.121, "beta": 134.84}, "sites": [["La", "4g", 0, 0.2487, 0], ["La", "4h", 0, 0.2527, 0.5], ["La", "4i", 0.2492, 0, 0.4936], ["La", "4i", 0.2528, 0, 0.0041], ["Sb", "2a", 0, 0, 0], ["Sb", "2d", 0, 0.5, 0.5], ["Sb", "4e", 0.25, 0.25, 0], ["Te", "2c", 0, 0, 0.5], ["Te", "4f", 0.25, 0.25, 0.5]], "relaxed_in": "r²SCAN+rVV10", "starting_structure": "a calculated one from the Alexandria database"}, "ground_state": {"method": "r²SCAN+rVV10", "program": "our DFT code", "energy_above_hull_meV_per_atom": 75, "magnetic_order": "none"}, "run_times": {"this_property": ["Our DFT code, r²SCAN+rVV10 single point with Bader charges (15 atoms, 192 k-points): 38 s on 16 vCPUs (AMD EPYC)."]}}